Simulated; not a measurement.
{"material": "amorphous Zr₄₃Hf₂₉Ta₂₈ oxide", "family": "optical oxide films and glasses", "design": {"base": "Zr", "second": "Ta", "second_percent": 28, "third": "Hf", "third_percent": 29, "fourth": null, "fourth_percent": 0}, "nominal_atomic_percent": {"Hf": 9.24, "O": 68.15, "Ta": 8.92, "Zr": 13.69}, "method": "One cell of this glass, which learned potentials quenched from the melt and DFT then relaxed. One cell's values scatter about the glass's. Springs kept the hot anions from pairing. So fast a quench leaves more disorder than a real glass has, and the composition may really crystallise or unmix. VASP then calculated the cells in r²SCAN+rVV10 at one k-point, without spin. A cell counts as relaxed if no force is over 0.15 eV/Å. A learned potential proposes how the ions follow a strain or a field, and directions in which it slides are pinned. That can leave one cell's modulus a fifth too high. The moduli are Voigt's averages, an upper bound. Neighbours are counted within 1.32 times the cation's usual distance to its three nearest anions, and their means are over the cations. The mean bond length averages each kind of bond's median. The formation energy is from the elements' crystals and molecules, whose runs had their own cutoff and k-meshes, with no correction. The electrons' responses are plain r²SCAN's. The spectrum is of independent electrons on a finer mesh, with the empty bands raised by HSE06's shift. Tauc's line is fitted where α is 30,000 to 200,000 per cm, and no gap is given where it ends well below the cells' lowest transitions. The index is at 633 nm, from ε∞ in a finite field, with that spectrum's dispersion.", "check_against_measurements": {"summary": "Against measurements on dense films and bulk glasses of oxides and oxynitrides, this method's mean error, and its root-mean-square error in a change, were: density 1% low and 5% (45 cases); Young's modulus 18% low and 21% (29 cases); index 1% high and 3% (34 cases); dielectric constant κ 3% low and 37% (76 cases); Tauc gap 13% low and 23% (31 cases, and 1 with no value). Over amorphous materials of all sorts, they were 1% high and 2% for 50 bond lengths, and 1% high and 13% for 53 coordination numbers. No formation energy or thermal conductivity was compared.", "properties": {"density": {"bar": "met", "least_change_taken_as_resolved": "12%"}, "Young's modulus": {"bar": "missed, with an error in a change of 21% (23% among films), against a bar of 11% and 64% for predicting no change", "least_change_taken_as_resolved": "26%"}, "refractive index": {"bar": "missed, with an error in a change of 4.1% among films, against a bar of 3.5% and 19% for predicting no change", "least_change_taken_as_resolved": "7%"}, "dielectric constant κ": {"bar": "missed, with an error in a change of 37% (45% among films), against a bar of 15% and 90% for predicting no change", "least_change_taken_as_resolved": "57%"}, "Tauc gap": {"bar": "missed, with an error in a change of 23%, against a bar of 9% and 39% for predicting no change", "least_change_taken_as_resolved": "26%"}, "mean bond length": {"bar": "missed, with an error in a change of 2.7% among films, against a bar of 2% and 22% for predicting no change", "least_change_taken_as_resolved": "4%"}, "mean coordination number": {"bar": "missed, with an error in a change of 13% (15% among films), against a bar of 10% and 69% for predicting no change", "least_change_taken_as_resolved": "17%"}}}, "known_limit": "In the comparison with measurements, five of nine films with much La or Zr had a calculated κ of 1.6 to 1.8 times the measured one, though two of LaLuO₃ had a third too little. So a rise in κ that comes from adding either may not be real.", "atoms_in_the_cell": {"Hf": 9, "O": 69, "Ta": 10, "Zr": 13}, "density_g_per_cm3": 7.423, "youngs_modulus_gpa": 135.705, "mean_coordination": 6.281, "mean_bond_length_angstrom": 2.084, "formation_energy_ev_per_atom": -3.466, "static_dielectric_constant": 20.059, "refractive_index": 2.154, "tauc_gap_ev": 4.769, "bulk_modulus_gpa": 102.004, "shear_modulus_gpa": 53.081, "electronic_dielectric_constant": 4.471, "hse06_gap_between_levels_at_gamma_ev": 4.313, "failures": [], "structure_from_the_learned_potential": {"cubic_cell_side_angstrom": 10.913, "positions_angstrom": {"Hf": [[10.116, 6.487, 6.259], [7.049, 10.308, 2.937], [2.969, 2.177, 9.282], [5.043, 10.289, 7.936], [2.681, 0.962, 5.993], [4.713, 6.353, 1.999], [4.001, 0.954, 2.541], [4.276, 9.141, 4.746], [5.085, 6.891, 7.436]], "O": [[2.079, 1.856, 2.358], [1.156, 7.227, 7.177], [10.091, 8.767, 6.188], [7.254, 0.279, 0.975], [5.977, 2.927, 6.923], [7.057, 3.113, 1.354], [0.823, 8.822, 9.344], [4.139, 4.968, 3.554], [8.672, 9.507, 8.371], [9.246, 2.727, 3.105], [1.757, 10.017, 6.725], [6.549, 6.412, 8.583], [9.373, 9.968, 10.832], [4.116, 7.609, 3.537], [10.772, 2.941, 5.089], [1.653, 4.344, 3.74], [8.892, 5.525, 2.852], [0.418, 0.299, 4.76], [0.397, 4.856, 6.971], [1.972, 3.096, 0.041], [6.814, 4.009, 9.619], [4.278, 7.831, 0.596], [8.172, 7.256, 10.379], [5.127, 10.019, 2.007], [0.596, 10.408, 1.448], [8.263, 1.713, 9.958], [3.612, 0.924, 7.805], [2.129, 8.405, 4.688], [4.44, 2.734, 1.761], [5.891, 1.067, 3.451], [6.439, 3.751, 4.617], [1.101, 5.459, 9.588], [3.953, 2.359, 5.198], [10.547, 8.898, 3.504], [0.417, 4.442, 1.569], [9.037, 1.999, 6.734], [1.605, 0.815, 9.857], [6.72, 0.572, 8.053], [4.964, 0.006, 5.967], [9.028, 0.198, 2.748], [1.146, 1.823, 6.938], [0.261, 6.395, 4.505], [3.228, 7.025, 8.56], [9.451, 6.706, 8.261], [3.959, 8.63, 6.731], [6.351, 9.153, 4.513], [3.215, 0.126, 0.804], [10.238, 7.69, 0.87], [6.563, 6.621, 2.952], [10.736, 3.028, 9.056], [8.073, 8.679, 2.096], [3.202, 10.81, 4.164], [6.392, 5.618, 0.702], [6.313, 8.757, 7.356], [7.854, 0.23, 5.122], [5.846, 9.895, 9.98], [8.685, 4.272, 7.932], [8.19, 7.256, 5.655], [2.801, 5.577, 5.86], [5.716, 6.13, 5.697], [9.175, 4.933, 5.321], [4.794, 2.44, 10.027], [10.497, 2.065, 0.634], [9.281, 4.905, 10.722], [3.518, 9.549, 9.262], [4.293, 5.03, 7.59], [2.388, 3.643, 8.174], [4.085, 4.87, 0.641], [2.523, 6.155, 2.037]], "Ta": [[1.221, 1.115, 0.745], [2.258, 5.464, 7.771], [0.175, 4.195, 10.578], [2.125, 8.642, 8.071], [5.602, 3.714, 0.332], [8.064, 5.574, 9.244], [10.645, 3.046, 7.15], [4.373, 9.586, 0.221], [0.567, 9.364, 5.071], [9.956, 9.291, 1.731]], "Zr": [[8.036, 6.617, 1.461], [7.867, 9.134, 6.227], [7.461, 2.628, 8.24], [4.594, 4.345, 5.551], [8.542, 1.84, 1.291], [10.532, 4.451, 3.654], [6.115, 1.598, 5.399], [2.308, 6.373, 3.999], [7.734, 10.726, 9.847], [2.598, 4.014, 1.955], [9.593, 1.393, 4.566], [9.783, 8.287, 9.585], [7.399, 5.562, 4.5]]}}, "structure_relaxed_by_dft": {"cubic_cell_side_angstrom": 10.848, "positions_angstrom": {"Hf": [[10.121, 6.461, 6.223], [7.059, 10.233, 2.933], [3.067, 2.187, 9.121], [5.0, 10.272, 7.81], [2.149, 1.2, 5.994], [4.712, 6.363, 2.067], [4.01, 0.979, 2.679], [4.31, 9.19, 4.766], [5.015, 6.827, 7.361]], "O": [[2.071, 1.879, 2.335], [1.151, 7.177, 7.136], [9.991, 8.66, 6.157], [7.225, 0.296, 0.958], [5.647, 2.784, 6.849], [7.068, 3.123, 1.462], [0.806, 8.706, 9.371], [4.157, 4.908, 3.497], [8.591, 9.402, 8.319], [9.317, 2.714, 2.998], [1.603, 9.97, 6.767], [6.589, 6.321, 8.364], [9.342, 9.919, 10.746], [4.13, 7.603, 3.585], [0.014, 2.878, 4.993], [1.696, 4.388, 3.743], [8.873, 5.496, 2.953], [0.586, 0.277, 4.698], [0.396, 4.805, 6.916], [2.062, 3.07, 10.797], [6.707, 4.198, 9.76], [4.373, 7.831, 0.634], [8.056, 7.17, 10.33], [5.097, 10.027, 2.093], [0.678, 10.332, 1.352], [8.134, 1.786, 9.893], [3.474, 0.884, 7.589], [2.174, 8.387, 4.72], [4.438, 2.707, 1.743], [5.97, 1.091, 3.536], [6.402, 3.639, 4.651], [1.2, 5.313, 9.48], [3.395, 2.497, 5.116], [10.522, 8.904, 3.489], [0.462, 4.368, 1.551], [8.581, 2.104, 6.078], [1.734, 0.818, 9.716], [6.692, 0.621, 8.029], [5.34, 10.841, 5.916], [9.083, 0.212, 2.585], [0.467, 1.69, 7.001], [0.274, 6.409, 4.475], [3.205, 6.982, 8.497], [9.474, 6.561, 8.246], [3.894, 8.68, 6.719], [6.359, 9.006, 4.457], [3.263, 0.212, 0.848], [10.163, 7.62, 0.871], [6.585, 6.607, 3.059], [10.499, 3.17, 8.872], [8.064, 8.633, 2.085], [3.231, 10.83, 4.287], [6.348, 5.561, 0.925], [6.233, 8.66, 7.337], [8.06, 10.791, 4.906], [5.815, 9.916, 9.9], [8.362, 4.017, 7.887], [8.159, 7.088, 5.657], [2.875, 5.607, 5.862], [5.641, 6.006, 5.676], [9.207, 4.739, 5.451], [4.998, 2.442, 9.822], [10.511, 2.073, 0.485], [9.244, 4.863, 10.69], [3.478, 9.52, 9.259], [4.247, 4.929, 7.69], [2.341, 3.408, 7.817], [4.056, 4.891, 0.635], [2.527, 6.194, 2.038]], "Ta": [[1.332, 1.115, 0.676], [2.235, 5.355, 7.743], [0.168, 4.061, 10.459], [2.109, 8.604, 8.077], [5.584, 3.738, 0.482], [8.055, 5.55, 9.175], [10.13, 3.197, 6.93], [4.382, 9.584, 0.229], [0.598, 9.263, 5.111], [9.962, 9.269, 1.715]], "Zr": [[8.045, 6.585, 1.537], [7.785, 9.003, 6.137], [6.836, 2.674, 8.469], [4.483, 4.157, 5.548], [8.537, 1.861, 1.208], [10.541, 4.409, 3.599], [6.551, 1.608, 5.422], [2.348, 6.387, 4.007], [7.711, 10.688, 9.764], [2.595, 4.039, 1.939], [9.67, 1.32, 4.39], [9.708, 8.224, 9.549], [7.349, 5.469, 4.549]]}}, "run_times": ["melt and quench on the learned potential PET-MAD-S 1.6 (with VASP's single points, to correct its pressure), 6 runs (97 to 104 atoms): 3,277 to 8,104 s each on 4 vCPUs (AMD EPYC, Intel Xeon).", "r²SCAN+rVV10 relaxation in VASP, 6 runs (97 to 104 atoms): 492 to 1,084 s each on 16 vCPUs (AMD EPYC, Intel Xeon).", "r²SCAN response to a field in VASP, 4 runs (97 to 104 atoms): 888 to 2,644 s each on 16 vCPUs (AMD EPYC, Intel Xeon).", "r²SCAN+rVV10 force constants in VASP, 4 runs (97 to 104 atoms): 425 to 994 s each on 16 vCPUs (AMD EPYC, Intel Xeon).", "r²SCAN+rVV10 elastic constants in VASP, 6 runs (97 to 104 atoms): 807 to 1,318 s each on 16 vCPUs (AMD EPYC, Intel Xeon).", "HSE06 levels in VASP, 4 runs (97 to 104 atoms): 174 to 440 s each on 16 vCPUs (AMD EPYC, Intel Xeon).", "r²SCAN optical spectrum in VASP, 4 runs (97 to 104 atoms): 926 to 1,032 s each on 16 vCPUs (AMD EPYC).", "r²SCAN response to a field in VASP (again, by damped steps, as the Born charges had missed their sum rule) (100 atoms): 3,295 s on 16 vCPUs (AMD EPYC)."]}